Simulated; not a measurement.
{"formula": "Sr2PdZn6", "space_group": "P-3m1", "property": "plasma frequency and Fermi velocity", "method": {"name": "r²SCAN", "program": "The DFT code and BoltzTraP2 26.3.1", "known_error": "In our tests on 28 metals, its plasma frequencies missed the measured ones by 13% in the median and were mostly too high, most of all in the magnets Fe and FeSn, at 1.7 and 2.6 times the measured."}, "notes": ["BoltzTraP2 interpolated the bands from 1024 irreducible k-points. The sums over the Fermi surface are at 300 K, without spin–orbit coupling. The plasma frequency is Drude's, unscreened. All electrons are taken to have one mean free path λ, which isn't calculated. Correlations that make electrons heavier are left out."], "values": {"plasma_frequency_eV": 4.64, "rms_fermi_velocity_1e5_m_per_s": 6.16, "resistivity_times_mean_free_path_1e-16_ohm_m2": 15.2, "lowest_plasma_frequency_eV": 4.23, "highest_plasma_frequency_eV": 4.83, "resistivity_times_mean_free_path_along_best_axis_1e-16_ohm_m2": 14.3, "resistivity_times_mean_free_path_along_worst_axis_1e-16_ohm_m2": 17.6}, "structure": {"cell": {"a": 5.847, "c": 6.028}, "sites": [["Sr", "2d", "1/3", "2/3", 0.1471], ["Pd", "1a", 0, 0, 0], ["Zn", "6i", 0.1714, 0.8286, 0.6613]], "relaxed_in": "r²SCAN", "starting_structure": "a calculated one from the Alexandria database"}, "ground_state": {"method": "r²SCAN", "program": "dft", "energy_above_hull_meV_per_atom": 82, "magnetic_order": "none"}, "notes_on_the_results": {"notes": ["The plasma frequency is 4.83 eV in the ab plane and 4.23 along c, with a root mean square of 4.64. On their own k-mesh, these sums have 0.43 states per eV and atom at the Fermi level.", "The resistivity times λ is 14.3 × 10⁻¹⁶ Ω m² in the ab plane and 17.6 along c, with a harmonic mean of 15.2."]}, "run_times": {"this_property": ["r²SCAN single point with band energies (9 atoms, 336 k-points, bands at 62 k-points): 17 s on 4 vCPUs (AMD EPYC).", "r²SCAN single point with band energies, 6 runs (9 atoms, 336 k-points): from 10 s (bands at 146 k-points) to 30 s (bands at 1,024 k-points) on 16 vCPUs (AMD EPYC), summing to 94 s.", "BoltzTraP2, band interpolation and Boltzmann transport, 4 runs (9 atoms, 5 bands): from 8 s (352 irreducible k-points) to 15 s (1,024 irreducible k-points) on 4 vCPUs (AMD EPYC), summing to 46 s.", "Together these used 29 vCPU-minutes."]}}